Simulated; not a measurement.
{"material": "amorphous La₆₆Hf₂₉Al₅ oxide", "family": "amorphous high-κ oxides", "design": {"base": "La", "second": "Hf", "second_percent": 29, "third": "Al", "third_percent": 5, "fourth": null, "fourth_percent": 0, "nitrogen": 0}, "nominal_atomic_percent": {"Al": 1.89, "Hf": 10.96, "La": 24.95, "O": 62.19}, "method": "One cell of this glass, which learned potentials quenched from the melt and DFT then relaxed. One cell's values scatter about the glass's. Springs kept the hot anions from pairing. So fast a quench leaves more disorder than a real glass has, and the composition may really crystallise or unmix. VASP then calculated the cells in r²SCAN+rVV10 at one k-point, without spin. A cell counts as relaxed if no force is over 0.15 eV/Å. A learned potential proposes how the ions follow a strain or a field, and directions in which it slides are pinned. That can leave one cell's modulus a fifth too high. The moduli are Voigt's averages, an upper bound. Neighbours are counted within 1.32 times the cation's usual distance to its three nearest anions, and their means are over the cations. The mean bond length averages each kind of bond's median. The formation energy is from the elements' crystals and molecules, whose runs had their own cutoff and k-meshes, with no correction. The electrons' responses are plain r²SCAN's. The spectrum is of independent electrons on a finer mesh, with the empty bands raised by HSE06's shift. Tauc's line is fitted where α is 30,000 to 200,000 per cm, and no gap is given where it ends well below the cells' lowest transitions. The index is at 633 nm, from ε∞ in a finite field, with that spectrum's dispersion.", "check_against_measurements": {"summary": "Against measurements on dense films and bulk glasses of oxides and oxynitrides, this method's mean error, and its root-mean-square error in a change, were: density 1% low and 5% (45 cases); Young's modulus 18% low and 21% (29 cases); index 1% high and 3% (34 cases); dielectric constant κ 3% low and 37% (76 cases); Tauc gap 13% low and 23% (31 cases, and 1 with no value). Over amorphous materials of all sorts, they were 1% high and 2% for 50 bond lengths, and 1% high and 13% for 53 coordination numbers. No formation energy or thermal conductivity was compared.", "properties": {"density": {"bar": "met", "least_change_taken_as_resolved": "12%"}, "Young's modulus": {"bar": "missed, with an error in a change of 21% (23% among films), against a bar of 11% and 64% for predicting no change", "least_change_taken_as_resolved": "26%"}, "refractive index": {"bar": "missed, with an error in a change of 4.1% among films, against a bar of 3.5% and 19% for predicting no change", "least_change_taken_as_resolved": "7%"}, "dielectric constant κ": {"bar": "missed, with an error in a change of 37% (45% among films), against a bar of 15% and 90% for predicting no change", "least_change_taken_as_resolved": "57%"}, "Tauc gap": {"bar": "missed, with an error in a change of 23%, against a bar of 9% and 39% for predicting no change", "least_change_taken_as_resolved": "26%"}, "mean bond length": {"bar": "missed, with an error in a change of 2.7% among films, against a bar of 2% and 22% for predicting no change", "least_change_taken_as_resolved": "4%"}, "mean coordination number": {"bar": "missed, with an error in a change of 13% (15% among films), against a bar of 10% and 69% for predicting no change", "least_change_taken_as_resolved": "17%"}}}, "known_limit": "In the comparison with measurements, five of nine films with much La or Zr had a calculated κ of 1.6 to 1.8 times the measured one, though two of LaLuO₃ had a third too little. So a rise in κ that comes from adding either may not be real.", "atoms_in_the_cell": {"Al": 2, "Hf": 11, "La": 26, "O": 64}, "density_g_per_cm3": 6.926, "youngs_modulus_gpa": 83.776, "mean_coordination": 6.333, "mean_bond_length_angstrom": 2.353, "formation_energy_ev_per_atom": -3.725, "bulk_modulus_gpa": 98.165, "shear_modulus_gpa": 30.851, "failures": [], "structure_from_the_learned_potential": {"cubic_cell_side_angstrom": 11.705, "positions_angstrom": {"Al": [[9.4, 11.004, 4.287], [5.43, 9.054, 8.053]], "Hf": [[1.403, 10.647, 9.008], [2.871, 5.888, 0.231], [5.074, 3.065, 2.132], [3.609, 1.773, 8.422], [6.134, 7.946, 10.649], [1.656, 7.402, 2.772], [8.668, 10.348, 0.046], [9.976, 6.896, 7.673], [6.487, 5.752, 7.5], [1.703, 2.029, 3.148], [10.369, 2.521, 4.266]], "La": [[2.434, 1.448, 11.56], [8.257, 1.681, 1.69], [3.889, 8.382, 5.059], [4.153, 4.277, 5.696], [0.185, 10.879, 1.965], [3.191, 9.326, 11.623], [8.746, 4.975, 10.853], [2.794, 0.262, 5.457], [0.739, 5.173, 5.249], [5.711, 6.772, 2.061], [5.392, 10.825, 2.567], [8.636, 3.077, 7.497], [11.439, 7.623, 10.79], [11.387, 1.023, 6.937], [7.372, 8.451, 5.159], [11.389, 3.992, 1.197], [7.718, 4.659, 4.456], [5.926, 11.587, 10.513], [6.554, 0.654, 5.733], [0.759, 3.962, 8.901], [5.34, 4.011, 10.318], [8.861, 10.35, 8.147], [11.606, 9.057, 5.541], [2.939, 6.784, 8.498], [10.7, 1.184, 10.642], [9.835, 7.5, 2.355]], "O": [[10.117, 8.353, 9.037], [7.173, 11.253, 1.015], [3.917, 8.577, 7.324], [4.365, 4.727, 0.756], [9.349, 8.429, 6.421], [9.941, 8.894, 0.528], [1.701, 8.802, 9.64], [11.207, 11.274, 8.849], [5.534, 8.801, 0.649], [8.486, 5.777, 6.762], [0.564, 1.565, 1.484], [1.03, 8.672, 1.222], [2.738, 6.361, 4.27], [2.205, 4.988, 7.044], [9.438, 2.961, 0.055], [8.601, 11.654, 10.219], [5.783, 6.709, 5.809], [5.411, 1.818, 9.467], [1.589, 5.909, 10.328], [10.274, 6.05, 0.54], [0.616, 2.976, 10.937], [1.713, 1.884, 7.672], [10.563, 2.476, 8.678], [1.829, 9.019, 4.051], [3.196, 2.513, 1.77], [7.608, 9.267, 10.385], [2.957, 2.751, 4.557], [5.991, 1.53, 3.08], [8.484, 2.493, 5.186], [4.47, 1.659, 6.629], [10.125, 10.982, 5.907], [11.609, 6.953, 3.755], [6.588, 9.96, 7.108], [6.897, 6.339, 11.604], [9.369, 3.63, 2.874], [6.333, 2.853, 0.609], [0.307, 3.6, 3.431], [8.068, 0.822, 7.439], [9.732, 0.775, 3.409], [4.204, 11.395, 0.418], [5.562, 8.593, 3.487], [4.698, 5.151, 8.197], [3.123, 3.195, 9.78], [7.665, 10.698, 4.296], [9.965, 11.687, 0.83], [4.654, 10.865, 4.869], [3.13, 0.044, 9.271], [7.321, 4.543, 9.041], [1.355, 5.711, 1.522], [10.819, 3.499, 6.027], [3.372, 7.384, 1.53], [10.407, 5.587, 9.218], [4.982, 9.566, 9.698], [10.32, 9.677, 3.513], [2.301, 0.1, 3.111], [6.427, 4.011, 6.309], [6.314, 7.538, 8.558], [7.865, 6.821, 3.355], [1.35, 10.619, 6.934], [1.165, 11.217, 11.099], [5.606, 4.541, 3.384], [4.112, 7.001, 10.631], [0.021, 6.93, 6.783], [0.407, 1.269, 4.661]]}}, "structure_relaxed_by_dft": {"cubic_cell_side_angstrom": 11.684, "positions_angstrom": {"Al": [[9.386, 10.988, 4.275], [5.395, 9.013, 8.047]], "Hf": [[1.426, 10.624, 8.994], [2.86, 5.852, 0.243], [5.055, 3.085, 2.153], [3.617, 1.839, 8.421], [6.121, 7.911, 10.635], [1.64, 7.364, 2.768], [8.628, 10.332, 0.037], [9.946, 6.897, 7.637], [6.477, 5.724, 7.479], [1.74, 2.026, 3.127], [10.373, 2.511, 4.262]], "La": [[2.453, 1.423, 11.527], [8.214, 1.667, 1.706], [3.86, 8.395, 5.04], [4.165, 4.339, 5.64], [0.212, 10.85, 1.977], [3.175, 9.292, 11.586], [8.747, 4.946, 10.848], [2.809, 0.289, 5.468], [0.736, 5.168, 5.247], [5.692, 6.751, 2.06], [5.344, 10.827, 2.554], [8.633, 3.08, 7.492], [11.396, 7.609, 10.749], [11.379, 1.02, 6.939], [7.33, 8.462, 5.139], [11.383, 3.961, 1.211], [7.733, 4.666, 4.445], [5.906, 11.537, 10.458], [6.548, 0.723, 5.696], [0.753, 3.966, 8.899], [5.343, 4.039, 10.337], [8.823, 10.336, 8.123], [11.59, 9.05, 5.535], [2.958, 6.753, 8.495], [10.679, 1.166, 10.639], [9.825, 7.481, 2.339]], "O": [[10.053, 8.346, 9.006], [7.129, 11.242, 0.993], [3.883, 8.556, 7.303], [4.375, 4.736, 0.823], [9.311, 8.42, 6.39], [9.853, 8.831, 0.491], [1.705, 8.769, 9.611], [11.208, 11.248, 8.844], [5.52, 8.767, 0.648], [8.467, 5.766, 6.714], [0.572, 1.546, 1.49], [0.953, 8.607, 1.222], [2.746, 6.355, 4.26], [2.199, 4.996, 7.027], [9.41, 2.931, 0.072], [8.585, 11.642, 10.202], [5.752, 6.699, 5.798], [5.382, 1.839, 9.509], [1.573, 5.918, 10.329], [10.281, 6.017, 0.545], [0.618, 2.961, 10.93], [1.721, 1.92, 7.665], [10.541, 2.482, 8.678], [1.795, 9.01, 4.01], [3.198, 2.506, 1.724], [7.533, 9.3, 10.318], [3.062, 2.747, 4.471], [5.994, 1.543, 3.087], [8.488, 2.465, 5.17], [4.477, 1.657, 6.635], [10.1, 10.98, 5.898], [11.582, 6.914, 3.762], [6.565, 9.918, 7.122], [6.907, 6.311, 11.583], [9.38, 3.64, 2.885], [6.33, 2.877, 0.643], [0.344, 3.575, 3.443], [8.033, 0.844, 7.437], [9.754, 0.772, 3.4], [4.175, 11.358, 0.403], [5.524, 8.594, 3.469], [4.699, 5.084, 8.155], [3.119, 3.246, 9.805], [7.647, 10.704, 4.278], [9.934, 11.632, 0.847], [4.654, 10.85, 4.871], [3.131, 0.083, 9.225], [7.32, 4.548, 9.017], [1.376, 5.642, 1.558], [10.801, 3.501, 6.021], [3.337, 7.379, 1.501], [10.379, 5.591, 9.19], [4.91, 9.506, 9.69], [10.299, 9.654, 3.511], [2.334, 0.094, 3.095], [6.425, 3.99, 6.276], [6.257, 7.489, 8.55], [7.841, 6.833, 3.343], [1.358, 10.607, 6.918], [1.194, 11.155, 11.085], [5.618, 4.565, 3.39], [4.15, 6.898, 10.613], [0.024, 6.947, 6.771], [0.453, 1.261, 4.665]]}}, "run_times": ["melt and quench on the learned potential PET-MAD-S 1.6 (with VASP's single points, to correct its pressure), 6 runs (98 to 103 atoms): 11,442 to 23,332 s each on 4 vCPUs (AMD EPYC).", "r²SCAN+rVV10 relaxation in VASP, 6 runs (98 to 103 atoms): 944 to 6,730 s each on 16 vCPUs (AMD EPYC, Intel Xeon).", "r²SCAN response to a field in VASP, 4 runs (98 to 103 atoms): 3,233 to 5,608 s each on 16 vCPUs (AMD EPYC).", "r²SCAN+rVV10 force constants in VASP, 4 runs (98 to 103 atoms): 1,267 to 2,092 s each on 16 vCPUs (AMD EPYC).", "r²SCAN+rVV10 elastic constants in VASP, 6 runs (98 to 103 atoms): 1,986 to 5,369 s each on 16 vCPUs (AMD EPYC, Intel Xeon).", "HSE06 levels in VASP, 4 runs (98 to 103 atoms): 440 to 731 s each on 16 vCPUs (AMD EPYC, Intel Xeon).", "r²SCAN optical spectrum in VASP, 4 runs (98 to 103 atoms): 1,007 to 1,163 s each on 16 vCPUs (AMD EPYC, Intel Xeon)."]}